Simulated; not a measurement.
{"material": "amorphous Dy₀.₆In₀.₄O₁.₅ on 4H-SiC", "family": "amorphous insulators on GaN and silicon carbide", "design": {"channel": "4H-SiC", "host": "Dy", "guest": "In", "share": 0.4, "nitrogen": 0}, "what": "one periodic stack of amorphous Dy₀.₆In₀.₄O₁.₅ and 4H-SiC(0001), with two interfaces", "formula": "Dy24In16C120H24O72Si120", "method": "Quenched from the melt with the learned potential PET-MAD, and partly relaxed in r²SCAN (our DFT code) with the channel's inner planes held. The barriers use this stack's line-up, HSE06 edges for the channel, and dielectric-dependent PBE0 edges for the vibrating glass. The channel is two mirrored halves, whose backs are capped with hydrogen and face each other across a gap.", "check_against_measurements": {"summary": "Barriers for holes were compared with 18 photoemission values from three groups, mostly of simple oxides on GaN. A change of insulator within one group's values was 0.63 eV off, against 1.03 eV for predicting no change, but among the metal oxides alone it was hardly better than predicting no change. Barriers for electrons failed the same check (1.6 eV off, no better than no change), and oxynitrides, the interface's own dipole and the other properties are unchecked.", "properties": {"barrier for holes": {"bar": "missed, with an error in a change of 0.63 eV, where 0.5 was allowed and predicting no change gives 1.03", "least_change_taken_as_resolved": "0.65 eV"}}, "failed": {"barrier for electrons": "an error in a change of 1.63 eV, against a bar of 0.50 and 1.60 for predicting no change"}}, "known_limit": "Against 12 measured cases on GaN and SiC, ten of this method's conduction edges were within about 0.8 eV, as often high as low. MgO's was about 3 eV too low, and that of an oxide of Al and Ti 1.5 eV too high. So a change in the barrier for electrons between insulators was no better than predicting none. Where our DFT code holds a lanthanide's 4f shell in the core, it uses pslibrary's PAW files with an added f projector. That projector was set by agreement with VASP, so a repeat in VASP isn't wholly independent.", "caveats": ["The learned potential treated Dy as Y. DFT has Dy with its 4f shell in the core, so the edges leave out any 4f levels.", "By our own rule, a cell is partly crystallised if its cations' strongest Bragg peak is over half a perfect crystal's. Glassy ones have 0.15 to 0.4 of it, and some lie between.", "The hybrid's gaps of these glasses can miss those of real films by about 2 eV either way. Silica's is 9.9 eV against a measured 8.9 (Afanas'ev and Stesmans, 2000), and MgO's barriers on GaN are 2.3 eV for holes and 0.1 for electrons, against a measured 1.2 and 2.8 (Supardan and colleagues, 2019)."], "quench_ps": 13.8, "partly_crystallised": false, "strongest_bragg_peak_of_the_cations": 0.322, "barriers_ev": {"electrons": -0.864, "holes": 1.794}, "r2scan_gap_at_one_k_point_ev": 0.01, "largest_force_left_ev_angstrom": 0.496, "structure_from_learned_potential": {"lattice_angstrom": [[9.228, 5.328, 0.0], [-9.228, 5.328, 0.0], [0.0, 0.0, 46.015]], "sites_fractional": [["Si", 1.0, 0.5014, 0.5948], ["Si", 0.168, 0.8339, 0.5977], ["Si", 0.9999, 0.0001, 0.5983], ["Si", 0.1648, 0.3343, 0.5945], ["Si", 0.3312, 0.6636, 0.5962], ["Si", 0.3355, 0.1663, 0.595], ["Si", 0.5022, 0.502, 0.595], ["Si", 0.6643, 0.8335, 0.5968], ["Si", 0.4996, 0.9984, 0.5961], ["Si", 0.6667, 0.3341, 0.595], ["Si", 0.8352, 0.6698, 0.5959], ["Si", 0.8331, 0.1675, 0.598], ["C", 0.1671, 0.6678, 0.582], ["C", 0.3332, 0.9988, 0.5819], ["C", 0.1659, 0.1658, 0.5825], ["C", 0.3338, 0.4998, 0.5813], ["C", 0.4978, 0.8314, 0.582], ["C", 0.5006, 0.3343, 0.5811], ["C", 0.6684, 0.6688, 0.5818], ["C", 0.8339, 0.0006, 0.5832], ["C", 0.6669, 0.1663, 0.5823], ["C", 0.8335, 0.502, 0.5817], ["C", 0.0021, 0.8358, 0.5827], ["C", 0.998, 0.3334, 0.5816], ["Si", 0.167, 0.6673, 0.5412], ["Si", 0.333, 0.9993, 0.5412], ["Si", 0.1659, 0.1658, 0.5414], ["Si", 0.3334, 0.5002, 0.5408], ["Si", 0.4995, 0.8329, 0.5413], ["Si", 0.5, 0.3334, 0.5407], ["Si", 0.6672, 0.6674, 0.5411], ["Si", 0.8336, 0.0001, 0.542], ["Si", 0.6668, 0.1663, 0.5414], ["Si", 0.8333, 0.5005, 0.5409], ["Si", 0.0005, 0.8342, 0.5417], ["Si", 0.9991, 0.3329, 0.541], ["C", 0.1667, 0.5, 0.5273], ["C", 0.3333, 0.8333, 0.5273], ["C", 0.1667, 1.0, 0.5273], ["C", 0.3333, 0.3333, 0.5273], ["C", 0.5, 0.6667, 0.5273], ["C", 0.5, 0.1667, 0.5273], ["C", 0.6667, 0.5, 0.5273], ["C", 0.8333, 0.8333, 0.5273], ["C", 0.6667, 1.0, 0.5273], ["C", 0.8333, 0.3333, 0.5273], ["C", 0.0, 0.6667, 0.5273], ["C", 0.0, 0.1667, 0.5273], ["Si", 0.1667, 0.5, 0.4861], ["Si", 0.3333, 0.8333, 0.4861], ["Si", 0.1667, 1.0, 0.4861], ["Si", 0.3333, 0.3333, 0.4861], ["Si", 0.5, 0.6667, 0.4861], ["Si", 0.5, 0.1667, 0.4861], ["Si", 0.6667, 0.5, 0.4861], ["Si", 0.8333, 0.8333, 0.4861], ["Si", 0.6667, 1.0, 0.4861], ["Si", 0.8333, 0.3333, 0.4861], ["Si", 0.0, 0.6667, 0.4861], ["Si", 0.0, 0.1667, 0.4861], ["C", 0.1667, 0.6667, 0.4724], ["C", 0.3333, 0.0, 0.4724], ["C", 0.1667, 0.1667, 0.4724], ["C", 0.3333, 0.5, 0.4724], ["C", 0.5, 0.8333, 0.4724], ["C", 0.5, 0.3333, 0.4724], ["C", 0.6667, 0.6667, 0.4724], ["C", 0.8333, 0.0, 0.4724], ["C", 0.6667, 0.1667, 0.4724], ["C", 0.8333, 0.5, 0.4724], ["C", 0.0, 0.8333, 0.4724], ["C", 0.0, 0.3333, 0.4724], ["Si", 0.1667, 0.6667, 0.4314], ["Si", 0.3333, 0.0, 0.4314], ["Si", 0.1667, 0.1667, 0.4314], ["Si", 0.3333, 0.5, 0.4314], ["Si", 0.5, 0.8333, 0.4314], ["Si", 0.5, 0.3333, 0.4314], ["Si", 0.6667, 0.6667, 0.4314], ["Si", 0.8333, 0.0, 0.4314], ["Si", 0.6667, 0.1667, 0.4314], ["Si", 0.8333, 0.5, 0.4314], ["Si", 0.0, 0.8333, 0.4314], ["Si", 0.0, 0.3333, 0.4314], ["C", 1.0, 0.5, 0.4178], ["C", 0.1667, 0.8333, 0.4178], ["C", 0.0, 0.0, 0.4178], ["C", 0.1667, 0.3333, 0.4178], ["C", 0.3333, 0.6667, 0.4178], ["C", 0.3333, 0.1667, 0.4178], ["C", 0.5, 0.5, 0.4178], ["C", 0.6667, 0.8333, 0.4178], ["C", 0.5, 1.0, 0.4178], ["C", 0.6667, 0.3333, 0.4178], ["C", 0.8333, 0.6667, 0.4178], ["C", 0.8333, 0.1667, 0.4178], ["Si", 1.0, 0.5, 0.3767], ["Si", 0.1667, 0.8333, 0.3767], ["Si", 0.0, 0.0, 0.3767], ["Si", 0.1667, 0.3333, 0.3767], ["Si", 0.3333, 0.6667, 0.3767], ["Si", 0.3333, 0.1667, 0.3767], ["Si", 0.5, 0.5, 0.3767], ["Si", 0.6667, 0.8333, 0.3767], ["Si", 0.5, 1.0, 0.3767], ["Si", 0.6667, 0.3333, 0.3767], ["Si", 0.8333, 0.6667, 0.3767], ["Si", 0.8333, 0.1667, 0.3767], ["C", 0.1667, 0.6667, 0.363], ["C", 0.3333, 0.0, 0.363], ["C", 0.1667, 0.1667, 0.363], ["C", 0.3333, 0.5, 0.363], ["C", 0.5, 0.8333, 0.363], ["C", 0.5, 0.3333, 0.363], ["C", 0.6667, 0.6667, 0.363], ["C", 0.8333, 0.0, 0.363], ["C", 0.6667, 0.1667, 0.363], ["C", 0.8333, 0.5, 0.363], ["C", 0.0, 0.8333, 0.363], ["C", 0.0, 0.3333, 0.363], ["H", 0.1667, 0.6667, 0.3397], ["H", 0.3333, 0.0, 0.3397], ["H", 0.1667, 0.1667, 0.3397], ["H", 0.3333, 0.5, 0.3397], ["H", 0.5, 0.8333, 0.3397], ["H", 0.5, 0.3333, 0.3397], ["H", 0.6667, 0.6667, 0.3397], ["H", 0.8333, 0.0, 0.3397], ["H", 0.6667, 0.1667, 0.3397], ["H", 0.8333, 0.5, 0.3397], ["H", 0.0, 0.8333, 0.3397], ["H", 0.0, 0.3333, 0.3397], ["Si", 0.9952, 0.4981, 0.0], ["Si", 0.1668, 0.8348, 0.9981], ["Si", 0.9983, 0.0033, 0.0008], ["Si", 0.1668, 0.3389, 0.9996], ["Si", 0.3311, 0.6699, 0.0005], ["Si", 0.3273, 0.1697, 0.9991], ["Si", 0.4979, 0.503, 0.9983], ["Si", 0.6675, 0.8374, 0.9996], ["Si", 0.4991, 0.0057, 0.9995], ["Si", 0.6645, 0.3334, 0.9989], ["Si", 0.8307, 0.6646, 0.9981], ["Si", 0.8367, 0.1723, 0.9999], ["C", 0.1637, 0.6683, 0.0136], ["C", 0.331, 0.0023, 0.013], ["C", 0.164, 0.17, 0.0142], ["C", 0.3343, 0.504, 0.0136], ["C", 0.5001, 0.8374, 0.0133], ["C", 0.4975, 0.3356, 0.0127], ["C", 0.6661, 0.6688, 0.0127], ["C", 0.8316, 0.0023, 0.0141], ["C", 0.6672, 0.1689, 0.0135], ["C", 0.8299, 0.5005, 0.0135], ["C", 0.9986, 0.8332, 0.0124], ["C", 0.0003, 0.336, 0.0144], ["Si", 0.166, 0.6671, 0.0543], ["Si", 0.3327, 0.0002, 0.0541], ["Si", 0.1664, 0.1674, 0.0546], ["Si", 0.3337, 0.5004, 0.0544], ["Si", 0.5003, 0.8342, 0.0543], ["Si", 0.4995, 0.3339, 0.0539], ["Si", 0.6666, 0.6668, 0.054], ["Si", 0.8328, 0.0004, 0.0547], ["Si", 0.6668, 0.1672, 0.0543], ["Si", 0.8325, 0.5001, 0.0542], ["Si", 0.9999, 0.8328, 0.0539], ["Si", 0.0001, 0.3336, 0.0547], ["C", 0.1667, 0.5, 0.0683], ["C", 0.3333, 0.8333, 0.0683], ["C", 0.1667, 1.0, 0.0683], ["C", 0.3333, 0.3333, 0.0683], ["C", 0.5, 0.6667, 0.0683], ["C", 0.5, 0.1667, 0.0683], ["C", 0.6667, 0.5, 0.0683], ["C", 0.8333, 0.8333, 0.0683], ["C", 0.6667, 1.0, 0.0683], ["C", 0.8333, 0.3333, 0.0683], ["C", 0.0, 0.6667, 0.0683], ["C", 0.0, 0.1667, 0.0683], ["Si", 0.1667, 0.5, 0.1094], ["Si", 0.3333, 0.8333, 0.1094], ["Si", 0.1667, 1.0, 0.1094], ["Si", 0.3333, 0.3333, 0.1094], ["Si", 0.5, 0.6667, 0.1094], ["Si", 0.5, 0.1667, 0.1094], ["Si", 0.6667, 0.5, 0.1094], ["Si", 0.8333, 0.8333, 0.1094], ["Si", 0.6667, 1.0, 0.1094], ["Si", 0.8333, 0.3333, 0.1094], ["Si", 0.0, 0.6667, 0.1094], ["Si", 0.0, 0.1667, 0.1094], ["C", 0.1667, 0.6667, 0.1231], ["C", 0.3333, 0.0, 0.1231], ["C", 0.1667, 0.1667, 0.1231], ["C", 0.3333, 0.5, 0.1231], ["C", 0.5, 0.8333, 0.1231], ["C", 0.5, 0.3333, 0.1231], ["C", 0.6667, 0.6667, 0.1231], ["C", 0.8333, 0.0, 0.1231], ["C", 0.6667, 0.1667, 0.1231], ["C", 0.8333, 0.5, 0.1231], ["C", 0.0, 0.8333, 0.1231], ["C", 0.0, 0.3333, 0.1231], ["Si", 0.1667, 0.6667, 0.1642], ["Si", 0.3333, 0.0, 0.1642], ["Si", 0.1667, 0.1667, 0.1642], ["Si", 0.3333, 0.5, 0.1642], ["Si", 0.5, 0.8333, 0.1642], ["Si", 0.5, 0.3333, 0.1642], ["Si", 0.6667, 0.6667, 0.1642], ["Si", 0.8333, 0.0, 0.1642], ["Si", 0.6667, 0.1667, 0.1642], ["Si", 0.8333, 0.5, 0.1642], ["Si", 0.0, 0.8333, 0.1642], ["Si", 0.0, 0.3333, 0.1642], ["C", 1.0, 0.5, 0.1777], ["C", 0.1667, 0.8333, 0.1777], ["C", 0.0, 0.0, 0.1777], ["C", 0.1667, 0.3333, 0.1777], ["C", 0.3333, 0.6667, 0.1777], ["C", 0.3333, 0.1667, 0.1777], ["C", 0.5, 0.5, 0.1777], ["C", 0.6667, 0.8333, 0.1777], ["C", 0.5, 1.0, 0.1777], ["C", 0.6667, 0.3333, 0.1777], ["C", 0.8333, 0.6667, 0.1777], ["C", 0.8333, 0.1667, 0.1777], ["Si", 1.0, 0.5, 0.2189], ["Si", 0.1667, 0.8333, 0.2189], ["Si", 0.0, 0.0, 0.2189], ["Si", 0.1667, 0.3333, 0.2189], ["Si", 0.3333, 0.6667, 0.2189], ["Si", 0.3333, 0.1667, 0.2189], ["Si", 0.5, 0.5, 0.2189], ["Si", 0.6667, 0.8333, 0.2189], ["Si", 0.5, 1.0, 0.2189], ["Si", 0.6667, 0.3333, 0.2189], ["Si", 0.8333, 0.6667, 0.2189], ["Si", 0.8333, 0.1667, 0.2189], ["C", 0.1667, 0.6667, 0.2326], ["C", 0.3333, 0.0, 0.2326], ["C", 0.1667, 0.1667, 0.2326], ["C", 0.3333, 0.5, 0.2326], ["C", 0.5, 0.8333, 0.2326], ["C", 0.5, 0.3333, 0.2326], ["C", 0.6667, 0.6667, 0.2326], ["C", 0.8333, 0.0, 0.2326], ["C", 0.6667, 0.1667, 0.2326], ["C", 0.8333, 0.5, 0.2326], ["C", 0.0, 0.8333, 0.2326], ["C", 0.0, 0.3333, 0.2326], ["H", 0.1667, 0.6667, 0.2558], ["H", 0.3333, 0.0, 0.2558], ["H", 0.1667, 0.1667, 0.2558], ["H", 0.3333, 0.5, 0.2558], ["H", 0.5, 0.8333, 0.2558], ["H", 0.5, 0.3333, 0.2558], ["H", 0.6667, 0.6667, 0.2558], ["H", 0.8333, 0.0, 0.2558], ["H", 0.6667, 0.1667, 0.2558], ["H", 0.8333, 0.5, 0.2558], ["H", 0.0, 0.8333, 0.2558], ["H", 0.0, 0.3333, 0.2558], ["O", 0.3211, 0.6513, 0.6315], ["In", 0.2838, 0.5756, 0.8657], ["O", 0.8395, 0.1717, 0.6329], ["Dy", 0.3334, 0.3322, 0.6575], ["O", 0.9301, 0.9402, 0.6958], ["Dy", 0.3388, 0.0565, 0.7259], ["O", 0.5162, 0.9032, 0.9123], ["O", 0.4452, 0.9892, 0.6937], ["O", 0.3112, 0.2044, 0.8387], ["O", 0.5098, 0.9966, 0.8176], ["O", 0.8721, 0.5082, 0.74], ["O", 0.5854, 0.2348, 0.7425], ["In", 0.1455, 0.4912, 0.6601], ["O", 0.1483, 0.3118, 0.6843], ["O", 0.0016, 0.9991, 0.6342], ["O", 0.1082, 0.9911, 0.9168], ["In", 0.2989, 0.5706, 0.783], ["In", 0.8013, 0.3004, 0.722], ["O", 0.4767, 0.4619, 0.7561], ["O", 0.2401, 0.1859, 0.7489], ["O", 0.3289, 0.6752, 0.9653], ["In", 0.5505, 0.8171, 0.8081], ["O", 0.7251, 0.7075, 0.7377], ["O", 0.6506, 0.4135, 0.7964], ["O", 0.1382, 0.902, 0.8288], ["In", 0.6104, 0.1253, 0.7785], ["O", 0.1637, 0.6727, 0.7782], ["O", 0.2682, 0.6432, 0.6921], ["Dy", 0.6857, 0.6807, 0.8625], ["O", 0.4428, 0.2542, 0.91], ["O", 0.6295, 0.8641, 0.855], ["O", 0.8221, 0.6376, 0.6856], ["O", 0.6664, 0.3365, 0.6302], ["In", 0.9544, 0.839, 0.7364], ["In", 0.2811, 0.8675, 0.8027], ["Dy", 0.6527, 0.6733, 0.6633], ["O", 0.3099, 0.1667, 0.9642], ["O", 0.5018, 0.5145, 0.9623], ["O", 0.838, 0.6725, 0.6316], ["In", 0.4616, 0.3359, 0.8692], ["O", 0.854, 0.0294, 0.9147], ["Dy", 0.9387, 0.1232, 0.6698], ["In", 0.1524, 0.0282, 0.8714], ["O", 0.6698, 0.8436, 0.9634], ["O", 0.2795, 0.5827, 0.9092], ["O", 0.998, 0.5035, 0.6303], ["O", 0.5052, 0.504, 0.6303], ["In", 0.1026, 0.7389, 0.8603], ["O", 0.104, 0.1956, 0.8804], ["Dy", 0.3321, 0.0315, 0.9329], ["In", 0.6707, 0.6064, 0.7789], ["Dy", 0.2902, 0.3735, 0.7233], ["O", 0.1258, 0.8363, 0.7158], ["O", 0.8298, 0.135, 0.7105], ["In", 0.0132, 0.2147, 0.7734], ["O", 0.0752, 0.4223, 0.8517], ["O", 0.9742, 0.4562, 0.6892], ["O", 0.1697, 0.3458, 0.9647], ["Dy", 0.6476, 0.4739, 0.7194], ["O", 0.8466, 0.2707, 0.7757], ["O", 0.7276, 0.1758, 0.871], ["O", 0.2214, 0.3476, 0.7964], ["O", 0.6607, 0.3332, 0.9639], ["Dy", 0.8605, 0.418, 0.8679], ["O", 0.9137, 0.8743, 0.8623], ["O", 0.8489, 0.1791, 0.9646], ["O", 0.1496, 0.4367, 0.7483], ["O", 0.9894, 0.0047, 0.9657], ["O", 0.1623, 0.3376, 0.6298], ["Dy", 0.6286, 0.4562, 0.9326], ["O", 0.4865, 0.49, 0.691], ["Dy", 0.0197, 0.8396, 0.6655], ["O", 0.2847, 0.9406, 0.8835], ["O", 0.0047, 0.6089, 0.8965], ["Dy", 0.9433, 0.8983, 0.8092], ["Dy", 0.8511, 0.0596, 0.8674], ["O", 0.3511, 0.1951, 0.6908], ["Dy", 0.1375, 0.6344, 0.9365], ["O", 0.6099, 0.9341, 0.7676], ["Dy", 0.0876, 0.182, 0.933], ["Dy", 0.5056, 0.1591, 0.662], ["Dy", 0.7196, 0.9169, 0.7287], ["Dy", 0.1094, 0.6149, 0.7248], ["O", 0.6665, 0.6757, 0.9107], ["O", 0.9885, 0.4924, 0.9652], ["O", 0.6777, 0.3299, 0.6884], ["In", 0.6846, 0.033, 0.9398], ["O", 0.4971, 0.9949, 0.6312], ["O", 0.7045, 0.7431, 0.8131], ["O", 0.3669, 0.0467, 0.7757], ["O", 0.3474, 0.1723, 0.6301], ["O", 0.5003, 0.0163, 0.964], ["In", 0.1557, 0.2869, 0.8385], ["Dy", 0.9029, 0.5117, 0.7887], ["Dy", 0.8792, 0.8407, 0.9318], ["O", 0.608, 0.8142, 0.6899], ["O", 0.1663, 0.8341, 0.6329], ["Dy", 0.3913, 0.2685, 0.786], ["O", 0.9639, 0.1129, 0.8209], ["O", 0.9302, 0.5811, 0.8345], ["In", 0.8319, 0.4784, 0.659], ["O", 0.4376, 0.5146, 0.8567], ["O", 0.2985, 0.7533, 0.8442], ["O", 0.9278, 0.9929, 0.7635], ["O", 0.6815, 0.4663, 0.8771], ["Dy", 0.4423, 0.8226, 0.6664], ["O", 0.1742, 0.833, 0.9621], ["Dy", 0.4833, 0.6861, 0.9331], ["O", 0.6506, 0.826, 0.6316], ["O", 0.8229, 0.6587, 0.9623], ["O", 0.9181, 0.7271, 0.7785], ["Dy", 0.503, 0.9727, 0.8677]]}, "structure_after_r2scan": {"lattice_angstrom": [[9.228, 5.328, 0.0], [-9.228, 5.328, 0.0], [0.0, 0.0, 46.015]], "sites_fractional": [["Si", 0.0012, 0.5003, 0.5946], ["Si", 0.1702, 0.8329, 0.5974], ["Si", 0.0014, 0.9983, 0.5984], ["Si", 0.167, 0.3325, 0.5946], ["Si", 0.3322, 0.6624, 0.5955], ["Si", 0.3361, 0.1648, 0.5954], ["Si", 0.5029, 0.501, 0.5955], ["Si", 0.6648, 0.8318, 0.5974], ["Si", 0.5016, 0.9976, 0.5957], ["Si", 0.6671, 0.3326, 0.5951], ["Si", 0.8359, 0.668, 0.5962], ["Si", 0.8357, 0.1668, 0.5986], ["C", 0.167, 0.666, 0.5817], ["C", 0.3342, 0.9979, 0.5819], ["C", 0.1663, 0.1633, 0.5827], ["C", 0.3343, 0.4977, 0.5813], ["C", 0.4988, 0.83, 0.582], ["C", 0.5002, 0.3325, 0.5814], ["C", 0.6686, 0.667, 0.5822], ["C", 0.8337, 0.9981, 0.5837], ["C", 0.6684, 0.165, 0.5824], ["C", 0.8334, 0.4999, 0.5819], ["C", 0.0019, 0.8334, 0.5828], ["C", 0.9993, 0.3317, 0.5819], ["Si", 0.1674, 0.6674, 0.541], ["Si", 0.3336, 0.9997, 0.5412], ["Si", 0.1664, 0.1658, 0.5414], ["Si", 0.334, 0.5001, 0.5408], ["Si", 0.5002, 0.833, 0.5412], ["Si", 0.5003, 0.3336, 0.5409], ["Si", 0.6675, 0.6674, 0.5413], ["Si", 0.8339, 0.0002, 0.5421], ["Si", 0.6677, 0.1666, 0.5414], ["Si", 0.8336, 0.5006, 0.541], ["Si", 0.0008, 0.8341, 0.5416], ["Si", 0.9996, 0.3329, 0.5411], ["C", 0.1667, 0.5, 0.5273], ["C", 0.3333, 0.8333, 0.5273], ["C", 0.1667, 1.0, 0.5273], ["C", 0.3333, 0.3333, 0.5273], ["C", 0.5, 0.6667, 0.5273], ["C", 0.5, 0.1667, 0.5273], ["C", 0.6667, 0.5, 0.5273], ["C", 0.8333, 0.8333, 0.5273], ["C", 0.6667, 1.0, 0.5273], ["C", 0.8333, 0.3333, 0.5273], ["C", 0.0, 0.6667, 0.5273], ["C", 0.0, 0.1667, 0.5273], ["Si", 0.1667, 0.5, 0.4861], ["Si", 0.3333, 0.8333, 0.4861], ["Si", 0.1667, 1.0, 0.4861], ["Si", 0.3333, 0.3333, 0.4861], ["Si", 0.5, 0.6667, 0.4861], ["Si", 0.5, 0.1667, 0.4861], ["Si", 0.6667, 0.5, 0.4861], ["Si", 0.8333, 0.8333, 0.4861], ["Si", 0.6667, 1.0, 0.4861], ["Si", 0.8333, 0.3333, 0.4861], ["Si", 0.0, 0.6667, 0.4861], ["Si", 0.0, 0.1667, 0.4861], ["C", 0.1667, 0.6667, 0.4724], ["C", 0.3333, 0.0, 0.4724], ["C", 0.1667, 0.1667, 0.4724], ["C", 0.3333, 0.5, 0.4724], ["C", 0.5, 0.8333, 0.4724], ["C", 0.5, 0.3333, 0.4724], ["C", 0.6667, 0.6667, 0.4724], ["C", 0.8333, 0.0, 0.4724], ["C", 0.6667, 0.1667, 0.4724], ["C", 0.8333, 0.5, 0.4724], ["C", 0.0, 0.8333, 0.4724], ["C", 0.0, 0.3333, 0.4724], ["Si", 0.1667, 0.6667, 0.4314], ["Si", 0.3333, 0.0, 0.4314], ["Si", 0.1667, 0.1667, 0.4314], ["Si", 0.3333, 0.5, 0.4314], ["Si", 0.5, 0.8333, 0.4314], ["Si", 0.5, 0.3333, 0.4314], ["Si", 0.6667, 0.6667, 0.4314], ["Si", 0.8333, 0.0, 0.4314], ["Si", 0.6667, 0.1667, 0.4314], ["Si", 0.8333, 0.5, 0.4314], ["Si", 0.0, 0.8333, 0.4314], ["Si", 0.0, 0.3333, 0.4314], ["C", 1.0, 0.5, 0.4178], ["C", 0.1667, 0.8333, 0.4178], ["C", 0.0, 0.0, 0.4178], ["C", 0.1667, 0.3333, 0.4178], ["C", 0.3333, 0.6667, 0.4178], ["C", 0.3333, 0.1667, 0.4178], ["C", 0.5, 0.5, 0.4178], ["C", 0.6667, 0.8333, 0.4178], ["C", 0.5, 1.0, 0.4178], ["C", 0.6667, 0.3333, 0.4178], ["C", 0.8333, 0.6667, 0.4178], ["C", 0.8333, 0.1667, 0.4178], ["Si", 1.0, 0.5, 0.3767], ["Si", 0.1667, 0.8333, 0.3767], ["Si", 0.0, 0.0, 0.3767], ["Si", 0.1667, 0.3333, 0.3767], ["Si", 0.3333, 0.6667, 0.3767], ["Si", 0.3333, 0.1667, 0.3767], ["Si", 0.5, 0.5, 0.3767], ["Si", 0.6667, 0.8333, 0.3767], ["Si", 0.5, 1.0, 0.3767], ["Si", 0.6667, 0.3333, 0.3767], ["Si", 0.8333, 0.6667, 0.3767], ["Si", 0.8333, 0.1667, 0.3767], ["C", 0.1667, 0.6667, 0.363], ["C", 0.3333, 0.0, 0.363], ["C", 0.1667, 0.1667, 0.363], ["C", 0.3333, 0.5, 0.363], ["C", 0.5, 0.8333, 0.363], ["C", 0.5, 0.3333, 0.363], ["C", 0.6667, 0.6667, 0.363], ["C", 0.8333, 0.0, 0.363], ["C", 0.6667, 0.1667, 0.363], ["C", 0.8333, 0.5, 0.363], ["C", 0.0, 0.8333, 0.363], ["C", 0.0, 0.3333, 0.363], ["H", 0.1667, 0.6667, 0.3397], ["H", 0.3333, 0.0, 0.3397], ["H", 0.1667, 0.1667, 0.3397], ["H", 0.3333, 0.5, 0.3397], ["H", 0.5, 0.8333, 0.3397], ["H", 0.5, 0.3333, 0.3397], ["H", 0.6667, 0.6667, 0.3397], ["H", 0.8333, 0.0, 0.3397], ["H", 0.6667, 0.1667, 0.3397], ["H", 0.8333, 0.5, 0.3397], ["H", 0.0, 0.8333, 0.3397], ["H", 0.0, 0.3333, 0.3397], ["Si", 0.996, 0.4972, 0.9999], ["Si", 0.1688, 0.8334, 0.9979], ["Si", 0.0004, 0.0037, 0.9993], ["Si", 0.1662, 0.3366, 0.9992], ["Si", 0.3324, 0.6685, 0.0005], ["Si", 0.3282, 0.1657, 0.9996], ["Si", 0.498, 0.5019, 0.9987], ["Si", 0.6675, 0.835, 0.9997], ["Si", 0.5013, 0.0041, 0.9999], ["Si", 0.6649, 0.3317, 0.9986], ["Si", 0.8312, 0.6639, 0.998], ["Si", 0.8352, 0.1711, 0.9996], ["C", 0.1638, 0.666, 0.0136], ["C", 0.3315, 0.9996, 0.0133], ["C", 0.1643, 0.1679, 0.014], ["C", 0.3327, 0.5012, 0.0137], ["C", 0.5001, 0.835, 0.0135], ["C", 0.4966, 0.333, 0.0126], ["C", 0.6658, 0.6665, 0.013], ["C", 0.8323, 0.0006, 0.0136], ["C", 0.6663, 0.1676, 0.014], ["C", 0.8295, 0.4985, 0.0134], ["C", 0.9992, 0.8323, 0.0118], ["C", 0.9995, 0.3336, 0.0142], ["Si", 0.1664, 0.6671, 0.0543], ["Si", 0.3331, 0.0, 0.0542], ["Si", 0.1667, 0.1674, 0.0545], ["Si", 0.3337, 0.5003, 0.0544], ["Si", 0.5006, 0.8341, 0.0544], ["Si", 0.4998, 0.3338, 0.0539], ["Si", 0.667, 0.6669, 0.0541], ["Si", 0.8336, 0.0006, 0.0543], ["Si", 0.6673, 0.1675, 0.0545], ["Si", 0.8328, 0.5001, 0.0542], ["Si", 0.0003, 0.8333, 0.0536], ["Si", 0.0004, 0.3336, 0.0546], ["C", 0.1667, 0.5, 0.0683], ["C", 0.3333, 0.8333, 0.0683], ["C", 0.1667, 1.0, 0.0683], ["C", 0.3333, 0.3333, 0.0683], ["C", 0.5, 0.6667, 0.0683], ["C", 0.5, 0.1667, 0.0683], ["C", 0.6667, 0.5, 0.0683], ["C", 0.8333, 0.8333, 0.0683], ["C", 0.6667, 1.0, 0.0683], ["C", 0.8333, 0.3333, 0.0683], ["C", 0.0, 0.6667, 0.0683], ["C", 0.0, 0.1667, 0.0683], ["Si", 0.1667, 0.5, 0.1094], ["Si", 0.3333, 0.8333, 0.1094], ["Si", 0.1667, 1.0, 0.1094], ["Si", 0.3333, 0.3333, 0.1094], ["Si", 0.5, 0.6667, 0.1094], ["Si", 0.5, 0.1667, 0.1094], ["Si", 0.6667, 0.5, 0.1094], ["Si", 0.8333, 0.8333, 0.1094], ["Si", 0.6667, 1.0, 0.1094], ["Si", 0.8333, 0.3333, 0.1094], ["Si", 0.0, 0.6667, 0.1094], ["Si", 0.0, 0.1667, 0.1094], ["C", 0.1667, 0.6667, 0.1231], ["C", 0.3333, 0.0, 0.1231], ["C", 0.1667, 0.1667, 0.1231], ["C", 0.3333, 0.5, 0.1231], ["C", 0.5, 0.8333, 0.1231], ["C", 0.5, 0.3333, 0.1231], ["C", 0.6667, 0.6667, 0.1231], ["C", 0.8333, 0.0, 0.1231], ["C", 0.6667, 0.1667, 0.1231], ["C", 0.8333, 0.5, 0.1231], ["C", 0.0, 0.8333, 0.1231], ["C", 0.0, 0.3333, 0.1231], ["Si", 0.1667, 0.6667, 0.1642], ["Si", 0.3333, 0.0, 0.1642], ["Si", 0.1667, 0.1667, 0.1642], ["Si", 0.3333, 0.5, 0.1642], ["Si", 0.5, 0.8333, 0.1642], ["Si", 0.5, 0.3333, 0.1642], ["Si", 0.6667, 0.6667, 0.1642], ["Si", 0.8333, 0.0, 0.1642], ["Si", 0.6667, 0.1667, 0.1642], ["Si", 0.8333, 0.5, 0.1642], ["Si", 0.0, 0.8333, 0.1642], ["Si", 0.0, 0.3333, 0.1642], ["C", 1.0, 0.5, 0.1777], ["C", 0.1667, 0.8333, 0.1777], ["C", 0.0, 0.0, 0.1777], ["C", 0.1667, 0.3333, 0.1777], ["C", 0.3333, 0.6667, 0.1777], ["C", 0.3333, 0.1667, 0.1777], ["C", 0.5, 0.5, 0.1777], ["C", 0.6667, 0.8333, 0.1777], ["C", 0.5, 1.0, 0.1777], ["C", 0.6667, 0.3333, 0.1777], ["C", 0.8333, 0.6667, 0.1777], ["C", 0.8333, 0.1667, 0.1777], ["Si", 1.0, 0.5, 0.2189], ["Si", 0.1667, 0.8333, 0.2189], ["Si", 0.0, 0.0, 0.2189], ["Si", 0.1667, 0.3333, 0.2189], ["Si", 0.3333, 0.6667, 0.2189], ["Si", 0.3333, 0.1667, 0.2189], ["Si", 0.5, 0.5, 0.2189], ["Si", 0.6667, 0.8333, 0.2189], ["Si", 0.5, 1.0, 0.2189], ["Si", 0.6667, 0.3333, 0.2189], ["Si", 0.8333, 0.6667, 0.2189], ["Si", 0.8333, 0.1667, 0.2189], ["C", 0.1667, 0.6667, 0.2326], ["C", 0.3333, 0.0, 0.2326], ["C", 0.1667, 0.1667, 0.2326], ["C", 0.3333, 0.5, 0.2326], ["C", 0.5, 0.8333, 0.2326], ["C", 0.5, 0.3333, 0.2326], ["C", 0.6667, 0.6667, 0.2326], ["C", 0.8333, 0.0, 0.2326], ["C", 0.6667, 0.1667, 0.2326], ["C", 0.8333, 0.5, 0.2326], ["C", 0.0, 0.8333, 0.2326], ["C", 0.0, 0.3333, 0.2326], ["H", 0.1667, 0.6667, 0.2558], ["H", 0.3333, 0.0, 0.2558], ["H", 0.1667, 0.1667, 0.2558], ["H", 0.3333, 0.5, 0.2558], ["H", 0.5, 0.8333, 0.2558], ["H", 0.5, 0.3333, 0.2558], ["H", 0.6667, 0.6667, 0.2558], ["H", 0.8333, 0.0, 0.2558], ["H", 0.6667, 0.1667, 0.2558], ["H", 0.8333, 0.5, 0.2558], ["H", 0.0, 0.8333, 0.2558], ["H", 0.0, 0.3333, 0.2558], ["O", 0.322, 0.6472, 0.6306], ["In", 0.2881, 0.5701, 0.8672], ["O", 0.8441, 0.1698, 0.6336], ["Dy", 0.339, 0.3291, 0.6583], ["O", 0.9181, 0.9148, 0.6947], ["Dy", 0.3451, 0.0405, 0.726], ["O", 0.5029, 0.8959, 0.9136], ["O", 0.4362, 0.9753, 0.6922], ["O", 0.3122, 0.2035, 0.8368], ["O", 0.5162, 0.9867, 0.818], ["O", 0.8761, 0.485, 0.7408], ["O", 0.5903, 0.2027, 0.7403], ["In", 0.1473, 0.4809, 0.6585], ["O", 0.1528, 0.302, 0.6851], ["O", 0.0029, 0.9927, 0.6344], ["O", 0.1205, 0.9603, 0.9145], ["In", 0.3102, 0.5689, 0.7846], ["In", 0.8054, 0.2804, 0.7209], ["O", 0.4817, 0.4232, 0.7563], ["O", 0.206, 0.1792, 0.7532], ["O", 0.3309, 0.6719, 0.9653], ["In", 0.5686, 0.8112, 0.807], ["O", 0.716, 0.6745, 0.739], ["O", 0.6473, 0.353, 0.7957], ["O", 0.1381, 0.8847, 0.8304], ["In", 0.6256, 0.1361, 0.7808], ["O", 0.1678, 0.6567, 0.7895], ["O", 0.2673, 0.6412, 0.6884], ["Dy", 0.6795, 0.651, 0.8631], ["O", 0.3999, 0.279, 0.9164], ["O", 0.634, 0.8425, 0.8539], ["O", 0.8262, 0.6214, 0.6867], ["O", 0.6632, 0.3318, 0.6303], ["In", 0.9417, 0.7979, 0.7357], ["In", 0.2955, 0.8664, 0.8058], ["Dy", 0.6597, 0.6697, 0.6646], ["O", 0.3081, 0.1506, 0.9645], ["O", 0.5004, 0.5127, 0.963], ["O", 0.8397, 0.6692, 0.6321], ["In", 0.443, 0.3024, 0.8729], ["O", 0.8417, 0.0027, 0.9138], ["Dy", 0.9426, 0.113, 0.6699], ["In", 0.1594, 0.0113, 0.8697], ["O", 0.668, 0.8364, 0.9638], ["O", 0.2777, 0.5651, 0.9107], ["O", 0.0007, 0.502, 0.6302], ["O", 0.5058, 0.5028, 0.631], ["In", 0.0727, 0.7022, 0.8575], ["O", 0.1062, 0.1738, 0.8803], ["Dy", 0.349, 0.0221, 0.9328], ["In", 0.6772, 0.5607, 0.7797], ["Dy", 0.2951, 0.3688, 0.7241], ["O", 0.1287, 0.8239, 0.7168], ["O", 0.8396, 0.1164, 0.7116], ["In", 0.0171, 0.1741, 0.7743], ["O", 0.0774, 0.4186, 0.8526], ["O", 0.9755, 0.4369, 0.6883], ["O", 0.1679, 0.3383, 0.9644], ["Dy", 0.6408, 0.4461, 0.7183], ["O", 0.8708, 0.256, 0.7767], ["O", 0.74, 0.1563, 0.8705], ["O", 0.2171, 0.3481, 0.7975], ["O", 0.6562, 0.3273, 0.9637], ["Dy", 0.8507, 0.3929, 0.8701], ["O", 0.9107, 0.8421, 0.8623], ["O", 0.8388, 0.1787, 0.9648], ["O", 0.1964, 0.4801, 0.746], ["O", 0.0018, 0.0095, 0.9641], ["O", 0.1672, 0.3314, 0.6301], ["Dy", 0.6274, 0.4578, 0.9333], ["O", 0.4917, 0.4855, 0.6915], ["Dy", 0.0187, 0.8274, 0.6644], ["O", 0.3691, 0.0485, 0.8818], ["O", 0.0003, 0.5934, 0.8965], ["Dy", 0.9339, 0.862, 0.8093], ["Dy", 0.8558, 0.0338, 0.868], ["O", 0.365, 0.1997, 0.6948], ["Dy", 0.1402, 0.6281, 0.9366], ["O", 0.6258, 0.9397, 0.7688], ["Dy", 0.1633, 0.1924, 0.933], ["Dy", 0.503, 0.1499, 0.6615], ["Dy", 0.7235, 0.8987, 0.73], ["Dy", 0.1123, 0.6016, 0.7212], ["O", 0.67, 0.6691, 0.9106], ["O", 0.9881, 0.4914, 0.9652], ["O", 0.6821, 0.3113, 0.6875], ["In", 0.6887, 0.0228, 0.9397], ["O", 0.5007, 0.9923, 0.6309], ["O", 0.6959, 0.7028, 0.8127], ["O", 0.3561, 0.0354, 0.7764], ["O", 0.3459, 0.1674, 0.6308], ["O", 0.5056, 0.0137, 0.9646], ["In", 0.152, 0.2772, 0.8394], ["Dy", 0.9259, 0.4887, 0.7893], ["Dy", 0.8913, 0.8407, 0.9312], ["O", 0.6044, 0.8013, 0.6915], ["O", 0.1704, 0.8322, 0.6325], ["Dy", 0.3742, 0.245, 0.7885], ["O", 0.9748, 0.0852, 0.8208], ["O", 0.8965, 0.5462, 0.8349], ["In", 0.8329, 0.4656, 0.6586], ["O", 0.4335, 0.4964, 0.8598], ["O", 0.2929, 0.7587, 0.8538], ["O", 0.9158, 0.9485, 0.7643], ["O", 0.6647, 0.4281, 0.8812], ["Dy", 0.4493, 0.8162, 0.6647], ["O", 0.1814, 0.8302, 0.962], ["Dy", 0.4856, 0.68, 0.9332], ["O", 0.65, 0.821, 0.6324], ["O", 0.8208, 0.656, 0.9623], ["O", 0.917, 0.6915, 0.7792], ["Dy", 0.5142, 0.9677, 0.8678]]}, "definitions": "The barrier for holes is the channel's valence edge less the insulator's, and that for electrons is the insulator's conduction edge less the channel's. By our own rule, the glass's valence edge passes over one filled level for every 20 anions, which in oxides usually puts it 0.2 to 0.7 eV under the highest, and with nitrogen can put it further. Its conduction edge passes over up to as many empty levels that are spread over fewer than ten atoms.", "run_times": ["r²SCAN and HSE06 on the channel's crystal in our DFT code (8 atoms): 8 s on 16 vCPUs (Intel Xeon).", "melt, quench and vibrations of the glass with PET-MAD, 6 runs (105 atoms): 1,919 to 2,367 s each on 4 vCPUs (AMD EPYC).", "r²SCAN relaxation of the glass in our DFT code, 6 runs (105 atoms): 134 to 602 s each on 16 vCPUs (AMD EPYC, Intel Xeon).", "levels of the glass in our DFT code, once with HSE06 and twice with dielectric-dependent PBE0, 6 runs (105 atoms): 254 to 641 s each on 16 vCPUs (AMD EPYC, Intel Xeon).", "melt and quench of the insulator on the channel with PET-MAD, 10 runs (280 atoms): 1,009 to 1,487 s each on 16 vCPUs (AMD EPYC).", "r²SCAN relaxation of the stack in our DFT code, 10 runs (376 atoms): 245 to 602 s each on 16 vCPUs (AMD EPYC, Intel Xeon)."]}